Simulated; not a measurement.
{"formula": "KCd2AtO6", "space_group": "R3", "property": "refractive index and optical absorption", "method": {"name": "r²SCAN by independent particles, moved to HSE06's gap, without excitons, local fields, phonons or spin–orbit coupling", "program": "dft", "known_error": "In our tests on 54 crystals with direct gaps over 1.2 eV, it missed the refractive index measured below the gap by 3% on average, while Abbe numbers were about a quarter too high, and absorption near the edge was often only half the measured."}, "notes": ["The onsets share the error of HSE06's gap. In our tests on 31 oxides and halides of Zn, Cd, Ga, In, Ge, Sn or Sb, HSE06's gap was nearly always narrower than the measured one, by 0.55 eV on average.", "The remaining notes are on the crystal's structure and ground state.", "Nearly all the compounds of At from which the hull is built are copies of like elements' compounds, so a missing competing phase is likelier than usual.", "Spin–orbit coupling, left out unless a result names it, is strong in At. In our r²SCAN tests it raised four astatides' formation energies by 0.2 eV per At atom, lowered KAtF₄'s by as much, and narrowed the astatides' gaps by up to 0.9 eV.", "The gap of an oxide of Zn, Cd, In or tetravalent Sn in r²SCAN is often half the real one."], "caution": "Some of these results are doubtful; see the notes after them.", "values": {"refractive_index_at_long_wavelengths": 2.03, "electronic_permittivity": 4.14, "refractive_index_at_589_nm": 2.19, "refractive_index_at_589_nm_by_polarisation": {"across c": 2.19, "along c": 2.17}, "birefringence_at_long_wavelengths": 0.022, "birefringence_at_589_nm": 0.022, "abbe_number": null, "onset_of_direct_absorption_at_1_per_μm_eV": 2.52, "onset_above_band_gap_eV": 0.75, "onset_of_direct_absorption_at_10_per_μm_eV": 2.86, "direct_absorption_at_589_nm_per_μm": 0.31, "efficiency_of_an_ideal_solar_cell_0.5_μm_thick_by_direct_absorption_percent": 12.3}, "structure": {"cell": {"a": 5.811, "c": 15.538}, "sites": [["K", "3a", 0, 0, 0], ["Cd", "3a", 0, 0, 0.2124], ["Cd", "3a", 0, 0, 0.7273], ["At", "3a", 0, 0, 0.5221], ["O", "9b", 0.039, 0.3692, 0.1209], ["O", "9b", 0.0907, 0.7083, 0.2705]], "relaxed_in": "r²SCAN", "starting_structure": "a guess, made by putting other elements into another crystal's structure, with its cell estimated from like compounds, by learned potentials and a fit to DFT's volumes"}, "ground_state": {"method": "r²SCAN", "program": "dft", "energy_above_hull_meV_per_atom": 94, "magnetic_order": "none"}, "notes_on_the_results": {"notes": ["Every transition is moved up by 1.00 eV, which makes the least direct gap 1.81 eV, as in HSE06. The band gap in HSE06 is 1.77 eV, and without phonons nothing is absorbed between the two.", "The transition across r²SCAN's least direct gap, at Γ, is forbidden or nearly so: its Kane energy 2|p|²/m is under 0.01 eV. The first transition at that point whose mean Kane energy is 1 eV or more lies 0.91 eV higher.", "Direct absorption that is under 1 per μm, but can still matter in a thick piece, begins at the least direct gap of 1.81 eV.", "Some polarisation reaches 1 per μm at 2.43 eV, and at 2.57 eV all of them do, a spread of 0.14 eV. By axis, it is first reached at 2.43 eV across c and 2.57 eV along c.", "Up to 9 eV, the mean ε₂, smoothed by 0.1 eV, has peaks of 2.8 at 3.8 eV, 6.6 at 7.4 eV and 5.1 at 8.0 eV.", "Light of 589 nm lies above the direct gap, so the index there is the real part of a complex one, which we haven't tested and which can change fast with the wavelength. The mean index rises by 0.1991 from 656 to 486 nm, for an Abbe number of 6.0, which doesn't count, since the crystal absorbs at or near those wavelengths.", "Sunlight (AM1.5G) offers 20.6 mA/cm² above the band gap of 1.77 eV, of which a film 500 nm thick on a mirror, with no reflection at its front, absorbs 9.3. With only the radiative loss of a perfect absorber with that gap, a film's efficiency would be 12.3%. That is as uncertain as the absorption near the edge.", "The shift exceeds the gap that it corrects, so the strength of the absorption near the edge is uncertain. If p, d or f levels of At form a band edge, spin–orbit coupling mixes them, which can brighten a weak or forbidden transition, though not one that parity forbids, and can shrink the spread between polarisations."]}, "run_times": {"this_property": ["HSE06 single point with band energies (10 atoms, 100 k-points, bands at 4 k-points): 98 s on 16 vCPUs (Intel Xeon).", "r²SCAN single point with independent-particle optics, 2 runs (10 atoms, 6×6×6 k-mesh): 27 s (1 k-point for the optics, 14 empty bands) and 12 min (33 empty bands, k·p interpolation between the k-points) on 4 vCPUs (Intel Xeon).", "Together these used 77 vCPU-minutes."]}}